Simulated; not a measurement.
{"formula": "Pd7In3", "space_group": "C2/m", "property": "optical response and colour of a metal", "method": {"name": "r²SCAN", "program": "dft", "known_error": "In our tests on 21 metals, its reflectance near 633 nm missed the measured one by 4 percentage points in the median, but by 19 to 28 in copper, TiN and AuAl₂, and in an earlier test by 38 in VN."}, "notes": ["The spectrum is that of independent particles, without local fields or spin–orbit coupling. The free electrons' damping isn't calculated, but taken as 0.1 eV. The transitions between bands are smeared by 0.1 eV, and their lifetimes, which would smooth peaks and dips, are left out.", "A reflectance is a flat surface's at normal incidence, and the colour is that of its mirror reflection in daylight. They and ε are means over polarisations. The film is free-standing and has that mean ε, and the sunlight is AM1.5G. The sphere is far smaller than the wavelength, and a value for a range is a mean over photon energy.", "The lowest plasmon is taken as the first energy at which ε₁ rises through zero with an ε₂ under 2, or under 5 if that zero is sharp."], "caution": "The crystal's structure or ground state is in some doubt; see the notes after the results.", "values": {"unscreened_plasma_energy_of_free_electrons_eV": 4.5, "least_unscreened_plasma_energy_over_polarisations_eV": 3.77, "polarisation_of_plasmon_and_onset": "in the direction in which the crystal conducts best", "lowest_plasmon_eV": null, "interband_onset_eV": null, "reflectance_percent": {"450 nm": 56, "550 nm": 62, "633 nm": 66, "650 nm": 66}, "permittivity_at_633_nm": {"ε1": -11, "ε2": 21}, "interband_ε2": {"0.5 eV": 70, "0.75 eV": 43, "1 eV": 36, "1.25 eV": 36, "1.5 eV": 29, "2 eV": 19, "3 eV": 9.3, "5 eV": 6.1}, "plasmonic_quality_−ε1/ε2_at_633_nm": 0.52, "colour_CIELAB": {"L*": 83, "a*": 0, "b*": 6, "C*": 6}, "sunlight_absorbed_by_an_opaque_piece_percent": 35, "daylight_through_a_10_nm_film_percent": 25, "width_of_hyperbolic_range_eV": 0.0, "absorption_of_a_small_sphere_in_water_um2_per_um3": {"400 to 700 nm": 20, "700 to 1350 nm": 4.2}, "mean_interband_ε2_from_800_to_2500_nm": 40}, "structure": {"cell": {"a": 14.488, "b": 4.12, "c": 5.672, "beta": 105.9}, "sites": [["Pd", "2a", 0, 0, 0], ["Pd", "4i", 0.2016, 0, 0.6218], ["Pd", "4i", 0.3933, 0, 0.1735], ["Pd", "4i", 0.4038, 0, 0.679], ["In", "2c", 0, 0, 0.5], ["In", "4i", 0.1931, 0, 0.1314]], "relaxed_in": "r²SCAN", "starting_structure": "a calculated one from the Alexandria database"}, "ground_state": {"method": "r²SCAN", "program": "dft", "energy_above_hull_meV_per_atom": 2, "magnetic_order": "none"}, "notes_on_the_results": {"notes": ["The free electrons' plasma energy is 4.50 eV (5.4 nearly perpendicular to the bc plane, 4.2 along b and 3.8 at 10° from c). The plasmon is given for light polarised in the direction in which the crystal conducts best. That polarisation's ε₁ first rises through zero at 6.41 eV, but with an ε₂ of 4.2 that is too damped to count as a plasmon. With such a loss a zero counts only if its width is under a fifth of its energy, and this one's width is more than that energy. That polarisation has no plasmon up to 24 eV.", "For light polarised in the direction in which the crystal conducts best, the ε₂ of the transitions between bands is already over 1 at 0.3 eV, the lowest energy that is looked at, so no onset is given.", "At 633 nm, depending on the polarisation, the reflectance runs from 64 to 67%, a contrast of 3 points.", "The absorption of a small sphere of it in water has no strong, clear peak between 0.5 and 5 eV, but rises to 68 μm² per μm³ by 5 eV. The sphere's plasmon needs ε₁ near −3.5 and a small ε₂.", "From 7.08 eV to 8 eV, the highest that is looked at, ε₁ is negative for one polarisation and positive for another, and that is the widest of several such stretches. But to count as hyperbolic it has to be larger in size than ε₂ in both, and no such range is 0.05 eV wide. Within that stretch it comes nearest at 7.56 eV, where ε is −0.13 + 3.8i at 9° from c and 0.13 + 3.8i along b.", "The remaining notes are on the crystal's structure and ground state.", "Learned potentials relaxed some other structures of this formula and put them higher, and DFT didn't calculate them, so one may still be lower."]}, "run_times": {"this_property": ["r²SCAN single point with independent-particle optics (10 atoms, 405 k-points, 168 bands, k·p interpolation between the k-points): 58 s on 16 vCPUs (AMD EPYC)."]}}